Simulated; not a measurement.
{"formula": "LaVO4", "space_group": "P2_1/c", "property": "refractive index and optical absorption", "method": {"name": "r²SCAN by independent particles, moved to HSE06's gap, without excitons, local fields, phonons or spin–orbit coupling", "program": "dft", "known_error": "In our tests on 54 crystals with direct gaps over 1.2 eV, it missed the refractive index measured below the gap by 3% on average, while Abbe numbers were about a quarter too high, and absorption near the edge was often only half the measured."}, "notes": ["r²SCAN misplaces the f levels of La, so the transitions from or to them are unreliable.", "The onsets share the error of HSE06's gap. In our tests on 35 oxides of early transition metals to which it gave over 4 eV, HSE06's gap was always wider than the measured one, mostly an edge of absorption, by 1.0 eV on average.", "Coordinates of k are in the reciprocal axes of the conventional cell.", "The remaining notes are on the crystal's structure and ground state.", "A real form can lie above another if it is made at high pressure or temperature. DFT can also misrank two forms, as r²SCAN puts rutile above anatase, and hcp Co above bcc.", "In our tests on thirteen oxides of pentavalent V, the gap in r²SCAN was from 13% narrower than the measured one to 30% wider, and more often wider."], "caution": "The crystal's structure or ground state is in some doubt; see the notes after the results.", "structure": {"cell": {"a": 6.723, "b": 7.29, "c": 8.399, "beta": 125.72}, "sites": [["La", "4e", 0.1756, 0.1564, 0.2781], ["V", "4e", 0.3137, 0.6649, 0.1988], ["O", "4e", 0.1115, 0.6562, 0.6141], ["O", "4e", 0.1815, 0.0016, 0.7541], ["O", "4e", 0.3424, 0.6054, 0.0181], ["O", "4e", 0.3911, 0.2203, 0.1184]], "relaxed_in": "r²SCAN", "starting_structure": "a measured one from the Crystallography Open Database"}, "values": {"refractive_index_at_long_wavelengths": 2.06, "electronic_permittivity": 4.25, "refractive_index_at_589_nm": 2.11, "refractive_index_at_589_nm_by_polarisation": {"along b": 2.07, "perpendicular to the ab plane": 2.08, "along a": 2.19}, "birefringence_at_long_wavelengths": 0.117, "birefringence_at_589_nm": 0.127, "abbe_number": 30, "onset_of_direct_absorption_at_1_per_μm_eV": 5.25, "onset_above_band_gap_eV": 0.1, "onset_of_direct_absorption_at_10_per_μm_eV": 5.43, "direct_absorption_at_589_nm_per_μm": 0, "efficiency_of_an_ideal_solar_cell_0.5_μm_thick_by_direct_absorption_percent": 0.0}, "measured": ["The measured optical gap is about 3.4 eV, from a Tauc plot that assumes an indirect gap, at room temperature, by diffuse reflectance, on a polycrystal, taken here to be of the form with space group P2_1/c (Dua et al., arXiv:2102.02442, 2021).", "A measured optical gap includes the effect of vibrations, which usually narrow it, by as much as 1 eV in the widest gaps. The exciton's binding lowers it too, and only some calculations include that. It can lie above a calculated one where the gap is indirect or forbidden, or where it is read from a Tauc plot, which depends on the kind of transition that is assumed."], "ground_state": {"method": "r²SCAN", "program": "dft", "energy_above_hull_meV_per_atom": 10, "magnetic_order": "none"}, "notes_on_the_results": {"notes": ["Every transition is moved up by 1.23 eV, which makes the least direct gap 5.25 eV, as in HSE06. The band gap in HSE06 is 5.15 eV, and without phonons nothing is absorbed between the two.", "The transition across r²SCAN's least direct gap, at a point near k = (0.33, 0.11, 0.2), is weak: its Kane energy 2|p|²/m is 0.26 eV, as a mean over polarisations. The first transition at that point whose mean Kane energy is 1 eV or more lies 0.74 eV higher.", "The polarisations' onsets lie close together: their spread, from where one reaches 1 per μm to where all do, is 0.04 eV.", "Up to 12 eV, the mean ε₂, smoothed, has peaks of 5.6 at 6.0 eV and 6.2 at 8.1 eV.", "The remaining notes are on the crystal's structure and ground state.", "The crystal lies 10 meV per atom above another structure of this formula, one from the Materials Project in space group I4_1/amd."]}, "run_times": {"this_property": ["HSE06 single point with band energies (24 atoms, 20 k-points, bands at 3 k-points): 2.5 min on 16 vCPUs (Intel Xeon).", "r²SCAN single point with independent-particle optics, 2 runs (24 atoms, 48 k-points): 58 s (1 k-point for the optics, 110 empty bands) and 16 min (140 empty bands) on 4 vCPUs.", "Together these used 1.8 vCPU-hours."]}}